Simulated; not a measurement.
{"formula": "Sr2RhPdBi2", "space_group": "Ibam", "property": "electric field gradients and quadrupole couplings", "method": {"name": "r²SCAN+rVV10", "program": "our DFT code", "known_error": "In our tests on 74 crystals, none a known magnet or with a U, 83 quadrupole couplings lay typically 10% from the measured ones, but small ones can be far off, and in four salts with nearly degenerate d orbitals Fe's Mössbauer splittings were mostly 1.6 to 3 times too large."}, "notes": ["The gradients are for atoms at rest. Vzz is the tensor's principal value of largest size. A coupling is the size of eQVzz/h, for the isotope's tabulated quadrupole moment Q (Stone, IAEA, INDC(NDS)-0833, 2021, and for Bi arXiv:2503.19488). The gradients are calculated with harder PAW data than usual, which can change the gradients at elements other than Bi by about a tenth.", "Spin–orbit coupling is left out, which can move the gradients at and beside Bi. In our tests it moved some heavy elements' by next to nothing, and Bi's in Bi₂Se₃ by over half.", "The gradient at Pd is what is left of large parts that cancel. In our repeats of gradients over 0.3 × 10²¹ V/m² that passed our other checks, our DFT code's and VASP's sizes differed by over a quarter at 3 of 36 sites of Pd and 12 of 55 of Pt.", "The remaining notes are on the crystal's structure and ground state.", "The magnetic orders were compared without spin–orbit coupling, which is strong on Rh, and can change which is lowest."], "caution": "Some of these results are doubtful; see the notes after them.", "structure": {"cell": {"a": 6.773, "b": 14.535, "c": 6.651}, "sites": [["Sr", "8j", 0.2465, 0.3492, 0], ["Rh", "4a", 0, 0, 0.25], ["Pd", "4b", 0.5, 0, 0.25], ["Bi", "8j", 0.2426, 0.1036, 0]], "relaxed_in": "r²SCAN+rVV10", "starting_structure": "a calculated one from the Alexandria database"}, "values": {"sites": {"Sr": {"Vzz_1e21_V_per_m2": 0.62, "asymmetry": 0.64, "isotope": "87Sr", "quadrupole_coupling_size_MHz": 4.56, "highest_NQR_line_MHz": 0.735}, "Rh": {"Vzz_1e21_V_per_m2": 3.39, "asymmetry": 0.65}, "Pd": {"Vzz_1e21_V_per_m2": 3.07, "asymmetry": 0.43, "isotope": "105Pd", "quadrupole_coupling_size_MHz": 49.0, "highest_NQR_line_MHz": 14.2}, "Bi": {"Vzz_1e21_V_per_m2": 3.52, "asymmetry": 0.7, "Vzz_axis": "at 60° to its shortest bond (to Rh)", "isotope": "209Bi", "quadrupole_coupling_size_MHz": 36.0, "highest_NQR_line_MHz": 5.75}}}, "ground_state": {"method": "r²SCAN+rVV10", "program": "our DFT code", "energy_above_hull_meV_per_atom": 111, "magnetic_order": "antiferromagnetic"}, "notes_on_the_results": {"notes": ["At Bi, a coarser mesh of k-points changes the gradient by 6%.", "By Löwdin's projections, Bi's p orbital along the axis of Vzz holds 1.19 electrons, and the two across it 1.20 each on average. These counts move charge from anions to cations, so they compare only between sites with like neighbours, and to about 0.03 electron. In our tests an imbalance of under 0.2 electron followed the gradient poorly.", "At Sr, Rh and Pd, a coarser mesh of k-points may change the gradient by up to a quarter, or by 0.04 × 10²¹ V/m² where it is small.", "The gradients are those of the magnetic state, whose order, uneven filling of the orbitals or slight distortion can give a site a gradient or an asymmetry that the structure's symmetry forbids. Where it makes a site's atoms differ, the largest is given. Vzz runs from +3.33 to +3.52 at Bi and from +0.59 to +0.62 at Sr. An NQR line leaves out the hyperfine field of that order, which would split it.", "The remaining notes are on the crystal's structure and ground state.", "DFT often gives a metal weak moments that the real one lacks, so this one's may not be real."]}, "run_times": {"this_property": ["Our DFT code, r²SCAN+rVV10 single point with electric field gradients (24 atoms, 288 k-points, spin-polarised, 800 eV cutoff): 12 min on 32 vCPUs (AMD EPYC).", "Our DFT code, r²SCAN+rVV10 single point with electric field gradients (24 atoms, 144 k-points, spin-polarised, 800 eV cutoff): 11 min on 16 vCPUs (AMD EPYC).", "Our DFT code, r²SCAN+rVV10 single point (24 atoms, 144 k-points, spin-polarised): 1.7 min on 16 vCPUs (AMD EPYC).", "Together these used 9.8 vCPU-hours."]}}